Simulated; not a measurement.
{"formula": "NaAuO", "space_group": "I4/mmm", "property": "Mössbauer parameters", "of": {"nucleus": "197Au"}, "method": {"name": "r²SCAN", "program": "dft", "known_error": "Those of linear gold(I) were 11 to 38% too small, and those of square-planar gold(III) up to 1.9 mm/s off, most of all where the measured one is near zero."}, "notes": ["Spin–orbit coupling is left out, which can move the gradients at and beside Au. In our tests it moved some heavy elements' by next to nothing, and Bi's in Bi₂Se₃ by over half.", "The line was fitted to shifts from −1.47 to +2.45 mm/s, so one outside that range may be further off.", "The remaining notes are on the crystal's structure and ground state.", "In our tests on compounds of Rh, Ir, Pd, Pt or Au with oxygen or a halogen, the gap in r²SCAN was typically 30 to 50% narrower than HSE06's, which may itself be too wide.", "With spin–orbit coupling a gap in r²SCAN is usually too narrow, so it needn't be nearer the real one than the gap without."], "structure": {"cell": {"a": 9.278, "c": 4.697}, "sites": [["Na", "8i", 0.3297, 0, 0], ["Au", "8h", 0.3383, 0.3383, 0], ["O", "8j", 0.1891, 0.5, 0]], "relaxed_in": "r²SCAN", "starting_structure": "a calculated one, made by putting other elements into a structure from the Materials Project or the Crystallography Open Database and relaxing it with the learned potential PET-OMat"}, "values": {"sites": {"Au": {"isomer_shift_mm_per_s": null, "quadrupole_splitting_mm_per_s": -3.9, "Vzz_1e21_V_per_m2": -36.5, "asymmetry": 0.18, "Vzz_axis": "at right angles to c (towards a neighbouring O)"}}}, "ground_state": {"method": "r²SCAN", "program": "dft", "energy_above_hull_meV_per_atom": 3, "magnetic_order": "none"}, "notes_on_the_results": {"notes": ["The parameters are for atoms at rest. Velocities are for the γ ray of 77.3 keV. The splitting has the sign of eQVzz, for the ground level's tabulated quadrupole moment Q of +547 mb (Stone, IAEA, INDC(NDS)-0833, 2021).", "At Au the isomer shift comes out as +2.50 mm/s.", "By Löwdin's projections in the DFT code, Au's d orbitals hold 9.55 electrons, and dxy + dx²−y² − (dxz + dyz)/2 − dz² is +0.40, with z along the axis of Vzz. These counts move charge from anions to cations, so they compare only between sites with like neighbours, and to about 0.03 electron. A positive imbalance makes Vzz more positive, but uneven p orbitals, which aren't counted, often outweigh it.", "The isomer shift is against a source in Pt, from the density at the nucleus by a straight line that is fitted to the measured shifts of 12 sites. It misses those by nearly a fifth of their range, so the shift isn't given as a value."]}, "run_times": {"this_property": ["r²SCAN single point with electric field gradients (12 atoms, 180 k-points): 8 s on 4 vCPUs (Intel Xeon).", "r²SCAN single point (12 atoms, 180 k-points): 22 s on 4 vCPUs (Intel Xeon).", "Together these used 2.0 vCPU-minutes."]}}